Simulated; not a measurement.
{"material": "I-42d MgSiAs₂(100) on Immm CsS(011)", "family": "junctions of semiconductors and insulators", "design": {"substrate": "CsS", "film": "MgSiAs2", "fit": 1}, "method": "One abrupt interface between two stoichiometric slabs in vacuum, at 0 K, with the film strained to the substrate. Indices are on the axes of each space group's standard setting. Each crystal was relaxed beforehand in r²SCAN+rVV10 in VASP. The learned potential PET-MAD ranked its faces and endings, and with D3 chose the arrangement, and but for magnetic metals and some other magnets set the film's thinning and inner displacements and each slab's far face, which DFT holds as they are. r²SCAN+rVV10 in our DFT code (PAW, 480 eV, dipole correction) relaxed up to 6 Å on each side of the interface, and the same atoms of each slab alone, for up to three pairs of endings. The values are those of the pair with the highest work of separation less the cost of its two cuts, which is the potential's less what the bare slabs gain in DFT. Band edges are those of the unstrained bulk crystals in HSE06, plus any spin–orbit shift from r²SCAN in VASP, lined up by the atoms' potentials in each slab's middle, and followed to the interface along any field there.", "check_against_measurements": {"summary": "The valence offsets were compared with published measurements on 103 pairs, whatever face was measured, and the conduction offsets on 40, many of them derived from measured gaps. They were 0.91 and 0.93 eV off (root mean square). Half of the valence offsets were within 0.38 eV, but 19 missed by over 1 eV, and the worst by 3.9 eV. Sorted afterwards, those with a face that is said to be made neutral by a partly filled plane, or with a warning of a field, did no better than predicting no change, and those with a gap of over 6 eV were about 1.2 eV off. The work and the dipole are unchecked. About a fifth of the library was added after this comparison: most of its magnets, ordered alloys and semimetals, every crystal of over 24 atoms, and those with Pr, Nd or a noble gas.", "properties": {"valence offset": {"bar": "missed, with a mean error in a change of 0.92 eV, against a bar of 0.35 and 1.76 for predicting no change", "least_change_taken_as_resolved": "0.95 eV"}, "conduction offset": {"bar": "missed, with a mean error in a change of 0.70 eV, against a bar of 0.35 and 1.42 for predicting no change", "least_change_taken_as_resolved": "0.95 eV"}}}, "warnings": ["Nothing tests how far the two crystals would react in time, or whether this interface could be grown. Other faces, endings or oxygen contents can give very different values."], "caution": "Some of these results are doubtful; see the notes after them.", "substrate": {"formula": "CsS", "space_group": "Immm", "lattice_lengths_A": [5.132, 7.331, 8.886], "face": "(011)", "cells_in_the_ending": 1, "outer_planes_before_relaxing": "Cs, S at 0.5 Å, S at 2.1 Å, Cs at 2.7 Å", "on_the_relaxed_bare_face": "each element's outermost atom lies at a depth of 0.0 Å for Cs and 0.5 Å for S", "hse06_gap_eV": 2.7, "r2scan_rvv10_gap_without_spin_orbit_coupling_eV": 1.91, "spin_orbit_coupling_included": true, "bare_ionisation_energy_eV": 3.35, "bare_electron_affinity_eV": 0.65}, "film": {"formula": "MgSiAs2", "space_group": "I-42d", "lattice_lengths_A": [5.901, 5.901, 10.67], "face": "(100)", "cells_in_the_ending": 1, "outer_planes_before_relaxing": "MgSi, As₃ at 1.4 Å, As at 1.7 Å, Mg₂Si₂ at 3.0 Å (the cut goes through a plane of Mg₂Si₂, and leaves it partly filled, with MgSi)", "on_the_relaxed_bare_face": "each element's outermost atom lies at a depth of 0.0 Å for Si, 0.9 Å for Mg and 1.1 Å for As", "note": "The lattice lengths are the unstrained crystal's, and the bare levels the strained film's.", "hse06_gap_eV": 1.76, "r2scan_rvv10_gap_without_spin_orbit_coupling_eV": 1.47, "spin_orbit_coupling_included": true, "bare_ionisation_energy_eV": 4.99, "bare_electron_affinity_eV": 3.23}, "fit": "2 cells of MgSiAs₂(100) on 4 of CsS(011), with [001] along [100], in 118.2 Å² and 192 atoms; the film is strained by −2.4% and −3.8% in the plane and +2.9% along its normal", "values": {"valence_offset_eV": 0.52, "conduction_offset_eV": -0.43, "work_of_separation_J_per_m2": 0.81, "shortest_distance_across_A": 2.05, "interface_dipole_eV": 2.15, "alignment": "straddling (type I), with the lower conduction edge in MgSiAs₂ and the higher valence edge in MgSiAs₂"}, "standard_errors": {}, "definitions": {"valence_offset_eV": "The film's valence edge less the substrate's.", "conduction_offset_eV": "The film's conduction edge less the substrate's.", "work_of_separation_J_per_m2": "The energy to part the interface into two relaxed slabs, with the film still strained.", "shortest_distance_across_A": "The shortest distance between an atom of the substrate and one of the film.", "interface_dipole_eV": "How far joining raises the film's levels against the substrate's, from where a common vacuum level puts them."}, "search": ["the learned potential PET-MAD, with D3's dispersion, relaxed 32 placings of 2 pairs of endings, and has a work of separation of 0.87 J/m² for this one", "CsS ends, before relaxing and in one cell of its face, in Cs, S at 0.5 Å, S at 2.1 Å, Cs at 2.7 Å", "MgSiAs₂ ends, before relaxing and in one cell of its face, in MgSi, As₃ at 1.4 Å, As at 1.7 Å, Mg₂Si₂ at 3.0 Å (the cut goes through a plane of Mg₂Si₂, and leaves it partly filled, with MgSi)"], "other_endings": ["in the same DFT with MgSiAs₂ ending in As₂, Mg₂Si₂ at 1.5 Å, As₃ at 2.9 Å (the cut goes through a plane of As₄, and leaves it partly filled, with As₂), which ranks 0.59 J/m² behind: valence offset +0.00 eV, conduction offset −0.95 eV, dipole +2.37 eV and work of separation 0.08 J/m², with a bare ionisation energy of 5.72 eV for MgSiAs₂ and As–Cs nearest across (its joined cell's furthest atom, of Mg, moved 1.46 Å; less sure, for a field in a slab, next to no gap in the joined cell, a rearranged joined cell and a rearranged bare slab)"], "bonding": "shortest distance across 2.05 Å (Si–S, the film's atom first); contacts within 1.17 times their covalent radii and 0.7 Å of both atoms' shortest: Si–S 1.7 per nm² at 2.05–2.13 Å, Mg–S 1.7 per nm² at 2.45–2.51 Å, As–Cs 7.6 per nm² at 3.49–4.11 Å", "structure": {"cell_A": [[-10.264, 0.0, 0.0], [0.0, -11.519, 0.0], [0.0, 0.0, 60.48]], "symbols": "Cs S S Cs Cs S S Cs Cs S S Cs Cs S S Cs Cs S S Cs Cs S S Cs Cs S S Cs Cs S S Cs Cs S S Cs Cs S S Cs Cs S S Cs Cs S S Cs Cs S S Cs Cs S S Cs Cs S S Cs Cs S S Cs Mg Si As As As As Mg Mg Si Si As As As As Mg Mg Si Si As As As As Mg Mg Si Si As As As As Mg Mg Si Si As As As As Mg Mg Si Si As As As As Mg Mg Si Si As As As As Mg Mg Si Si As As As As Mg Si Mg Si As As As As Mg Mg Si Si As As As As Mg Mg Si Si As As As As Mg Mg Si Si As As As As Mg Mg Si Si As As As As Mg Mg Si Si As As As As Mg Mg Si Si As As As As Mg Mg Si Si As As As As Mg Si", "substrate_atoms": 64, "positions_from_the_learned_potential_A": [[-7.7, -3.21, 7.53], [-5.14, -5.46, 8.04], [-5.14, -4.13, 9.68], [-5.14, -0.65, 10.18], [-5.13, -4.29, 13.18], [-5.13, -0.81, 13.7], [-7.7, -5.23, 15.32], [-7.7, -1.76, 15.84], [-7.7, -5.38, 18.83], [-7.7, -1.91, 19.35], [-7.7, -0.57, 20.98], [-5.13, -2.85, 21.5], [-6.67, -0.92, 24.35], [-4.23, -3.4, 24.59], [-4.42, -0.51, 27.06], [-6.64, -3.73, 27.24], [-2.57, -3.21, 7.53], [-0.01, -5.46, 8.04], [-0.01, -4.13, 9.68], [-0.01, -0.65, 10.18], [-10.26, -4.29, 13.18], [-10.26, -0.81, 13.7], [-2.57, -5.23, 15.32], [-2.57, -1.76, 15.84], [-2.57, -5.38, 18.83], [-2.57, -1.91, 19.35], [-2.57, -0.57, 20.98], [-10.26, -2.85, 21.5], [-2.11, -0.81, 24.4], [-9.42, -2.55, 25.36], [-9.49, -0.74, 26.49], [-1.85, -3.26, 27.3], [-5.14, -8.97, 7.53], [-2.57, -11.22, 8.04], [-2.57, -9.89, 9.68], [-2.57, -6.41, 10.18], [-2.57, -10.05, 13.18], [-2.57, -6.57, 13.7], [-5.13, -10.99, 15.32], [-5.13, -7.52, 15.84], [-5.13, -11.14, 18.83], [-5.13, -7.67, 19.35], [-5.13, -6.33, 20.98], [-2.57, -8.61, 21.5], [-6.64, -5.83, 24.1], [-4.33, -7.64, 25.97], [-3.71, -6.21, 27.32], [-6.97, -9.57, 26.91], [-0.0, -8.97, 7.53], [-7.7, -11.22, 8.04], [-7.7, -9.89, 9.68], [-7.7, -6.41, 10.18], [-7.7, -10.05, 13.18], [-7.7, -6.57, 13.7], [-10.26, -10.99, 15.32], [-10.26, -7.52, 15.84], [-10.26, -11.14, 18.83], [-10.26, -7.67, 19.35], [-10.26, -6.33, 20.98], [-7.7, -8.61, 21.5], [-1.67, -5.75, 24.29], [-9.31, -8.14, 24.95], [-9.23, -6.64, 26.44], [-1.54, -9.27, 27.23], [-2.15, -8.18, 51.54], [-8.74, -9.51, 52.95], [-6.9, -3.73, 51.58], [-8.68, -7.71, 51.33], [-4.07, -6.62, 51.49], [-0.88, -4.58, 51.2], [-7.46, -5.74, 49.94], [-5.0, -8.52, 49.92], [-2.56, -5.79, 49.91], [-10.09, -8.78, 49.73], [-1.21, -7.26, 48.6], [-3.77, -4.51, 48.35], [-8.82, -4.26, 48.26], [-6.33, -7.24, 48.1], [-2.46, -8.69, 46.81], [-10.19, -5.81, 46.81], [-7.62, -8.68, 46.81], [-5.03, -5.81, 46.8], [-6.33, -4.36, 45.52], [-8.89, -7.44, 45.29], [-3.76, -7.05, 45.29], [-1.19, -4.36, 45.06], [-7.59, -5.81, 43.77], [-5.06, -8.69, 43.77], [-2.49, -5.8, 43.77], [-10.16, -8.68, 43.77], [-1.19, -7.24, 42.48], [-3.76, -4.56, 42.25], [-8.89, -4.17, 42.25], [-6.32, -7.24, 42.02], [-2.46, -8.69, 40.73], [-10.19, -5.81, 40.73], [-7.62, -8.68, 40.73], [-5.03, -5.81, 40.73], [-6.33, -4.36, 39.44], [-8.89, -7.44, 39.21], [-3.76, -7.05, 39.21], [-1.19, -4.36, 38.98], [-7.59, -5.81, 37.7], [-5.06, -8.69, 37.7], [-2.49, -5.8, 37.69], [-10.16, -8.68, 37.69], [-1.19, -7.24, 36.41], [-3.76, -4.56, 36.17], [-8.89, -4.17, 36.17], [-6.32, -7.24, 35.94], [-2.46, -8.69, 34.66], [-10.19, -5.81, 34.66], [-7.62, -8.68, 34.66], [-5.03, -5.81, 34.66], [-6.32, -4.35, 33.35], [-8.85, -7.44, 33.15], [-3.8, -7.09, 33.1], [-1.27, -4.39, 33.09], [-7.52, -5.89, 31.58], [-5.07, -8.76, 31.55], [-2.53, -5.69, 31.71], [-10.14, -8.63, 31.59], [-0.95, -6.83, 30.34], [-3.6, -4.3, 30.15], [-9.53, -4.89, 30.11], [-6.37, -7.44, 29.69], [-8.88, -7.23, 28.78], [-4.66, -6.11, 29.21], [-2.15, -2.42, 51.54], [-8.74, -3.75, 52.95], [-6.9, -9.49, 51.58], [-8.68, -1.95, 51.33], [-4.07, -0.86, 51.49], [-0.88, -10.34, 51.2], [-7.46, -11.5, 49.94], [-5.0, -2.76, 49.92], [-2.56, -0.03, 49.91], [-10.09, -3.02, 49.73], [-1.21, -1.5, 48.6], [-3.77, -10.27, 48.35], [-8.82, -10.02, 48.26], [-6.33, -1.48, 48.1], [-2.46, -2.93, 46.81], [-10.19, -0.05, 46.81], [-7.62, -2.92, 46.81], [-5.03, -0.05, 46.8], [-6.33, -10.12, 45.52], [-8.89, -1.68, 45.29], [-3.76, -1.29, 45.29], [-1.19, -10.12, 45.06], [-7.59, -0.05, 43.77], [-5.06, -2.93, 43.77], [-2.49, -0.04, 43.77], [-10.16, -2.93, 43.77], [-1.19, -1.48, 42.48], [-3.76, -10.32, 42.25], [-8.89, -9.93, 42.25], [-6.32, -1.48, 42.02], [-2.46, -2.93, 40.73], [-10.19, -0.05, 40.73], [-7.62, -2.92, 40.73], [-5.03, -0.05, 40.73], [-6.33, -10.12, 39.44], [-8.89, -1.68, 39.21], [-3.76, -1.29, 39.21], [-1.19, -10.12, 38.98], [-7.59, -0.05, 37.7], [-5.06, -2.93, 37.7], [-2.49, -0.04, 37.69], [-10.16, -2.93, 37.69], [-1.19, -1.48, 36.41], [-3.76, -10.32, 36.17], [-8.89, -9.93, 36.17], [-6.32, -1.48, 35.94], [-2.46, -2.93, 34.66], [-10.19, -0.05, 34.66], [-7.62, -2.92, 34.66], [-5.03, -0.05, 34.66], [-6.33, -10.12, 33.38], [-8.91, -1.78, 33.06], [-3.72, -1.28, 33.13], [-1.14, -10.06, 32.92], [-7.76, -11.36, 31.63], [-5.23, -2.74, 31.61], [-2.35, -0.06, 31.65], [-10.26, -3.15, 31.65], [-1.19, -1.65, 30.32], [-3.47, -10.25, 30.09], [-9.0, -9.7, 29.88], [-6.67, -1.4, 29.85], [-9.35, -0.69, 28.99], [-4.87, -0.25, 29.04]], "relaxed_positions_A": [[-7.7, -3.21, 7.53], [-5.14, -5.46, 8.04], [-5.14, -4.13, 9.68], [-5.14, -0.65, 10.18], [-5.13, -4.29, 13.18], [-5.13, -0.81, 13.7], [-7.7, -5.23, 15.32], [-7.7, -1.76, 15.84], [-7.7, -5.38, 18.83], [-7.7, -1.91, 19.35], [-7.7, -0.57, 20.98], [-5.13, -2.85, 21.5], [-6.66, -0.91, 24.37], [-4.24, -3.4, 24.58], [-4.43, -0.52, 27.05], [-6.6, -3.7, 27.23], [-2.57, -3.21, 7.53], [-0.01, -5.46, 8.04], [-0.01, -4.13, 9.68], [-0.01, -0.65, 10.18], [-10.26, -4.29, 13.18], [-10.26, -0.81, 13.7], [-2.57, -5.23, 15.32], [-2.57, -1.76, 15.84], [-2.57, -5.38, 18.83], [-2.57, -1.91, 19.35], [-2.57, -0.57, 20.98], [-10.26, -2.85, 21.5], [-2.1, -0.79, 24.43], [-9.42, -2.55, 25.34], [-9.48, -0.75, 26.48], [-1.84, -3.27, 27.3], [-5.14, -8.97, 7.53], [-2.57, -11.22, 8.04], [-2.57, -9.89, 9.68], [-2.57, -6.41, 10.18], [-2.57, -10.05, 13.18], [-2.57, -6.57, 13.7], [-5.13, -10.99, 15.32], [-5.13, -7.52, 15.84], [-5.13, -11.14, 18.83], [-5.13, -7.67, 19.35], [-5.13, -6.33, 20.98], [-2.57, -8.61, 21.5], [-6.67, -5.8, 24.11], [-4.34, -7.65, 25.93], [-3.67, -6.23, 27.29], [-6.98, -9.6, 26.92], [-0.0, -8.97, 7.53], [-7.7, -11.22, 8.04], [-7.7, -9.89, 9.68], [-7.7, -6.41, 10.18], [-7.7, -10.05, 13.18], [-7.7, -6.57, 13.7], [-10.26, -10.99, 15.32], [-10.26, -7.52, 15.84], [-10.26, -11.14, 18.83], [-10.26, -7.67, 19.35], [-10.26, -6.33, 20.98], [-7.7, -8.61, 21.5], [-1.69, -5.75, 24.31], [-9.3, -8.16, 24.92], [-9.24, -6.66, 26.42], [-1.54, -9.25, 27.25], [-2.15, -8.19, 51.55], [-8.75, -9.52, 52.96], [-6.9, -3.74, 51.59], [-8.68, -7.72, 51.34], [-4.08, -6.63, 51.5], [-0.89, -4.59, 51.21], [-7.46, -5.76, 49.96], [-5.0, -8.53, 49.93], [-2.56, -5.8, 49.93], [-10.1, -8.79, 49.74], [-1.22, -7.27, 48.61], [-3.78, -4.52, 48.36], [-8.82, -4.27, 48.27], [-6.33, -7.25, 48.11], [-2.46, -8.7, 46.82], [-10.19, -5.82, 46.82], [-7.62, -8.69, 46.82], [-5.03, -5.82, 46.82], [-6.33, -4.38, 45.53], [-8.89, -7.45, 45.3], [-3.76, -7.06, 45.3], [-1.19, -4.38, 45.07], [-7.59, -5.82, 43.78], [-5.06, -8.7, 43.78], [-2.49, -5.81, 43.78], [-10.17, -8.7, 43.78], [-1.2, -7.25, 42.49], [-3.76, -4.57, 42.26], [-8.89, -4.18, 42.26], [-6.33, -7.25, 42.03], [-2.46, -8.7, 40.74], [-10.19, -5.82, 40.74], [-7.62, -8.69, 40.74], [-5.03, -5.82, 40.74], [-6.33, -4.38, 39.46], [-8.89, -7.45, 39.22], [-3.76, -7.06, 39.22], [-1.19, -4.38, 38.99], [-7.59, -5.82, 37.71], [-5.06, -8.7, 37.71], [-2.49, -5.81, 37.71], [-10.17, -8.7, 37.7], [-1.2, -7.25, 36.42], [-3.76, -4.57, 36.19], [-8.89, -4.18, 36.19], [-6.33, -7.25, 35.96], [-2.46, -8.7, 34.67], [-10.19, -5.82, 34.67], [-7.62, -8.69, 34.67], [-5.03, -5.82, 34.67], [-6.32, -4.36, 33.36], [-8.85, -7.44, 33.15], [-3.81, -7.11, 33.1], [-1.27, -4.4, 33.08], [-7.52, -5.88, 31.58], [-5.08, -8.77, 31.55], [-2.55, -5.7, 31.72], [-10.15, -8.65, 31.61], [-0.94, -6.84, 30.36], [-3.6, -4.32, 30.13], [-9.56, -4.9, 30.09], [-6.37, -7.4, 29.68], [-8.87, -7.24, 28.77], [-4.64, -6.11, 29.18], [-2.15, -2.44, 51.55], [-8.75, -3.76, 52.96], [-6.9, -9.5, 51.59], [-8.68, -1.96, 51.34], [-4.08, -0.87, 51.5], [-0.89, -10.35, 51.21], [-7.46, -11.51, 49.96], [-5.0, -2.77, 49.93], [-2.56, -0.04, 49.93], [-10.1, -3.03, 49.74], [-1.22, -1.51, 48.61], [-3.78, -10.28, 48.36], [-8.82, -10.03, 48.27], [-6.33, -1.49, 48.11], [-2.46, -2.94, 46.82], [-10.19, -0.06, 46.82], [-7.62, -2.93, 46.82], [-5.03, -0.06, 46.82], [-6.33, -10.13, 45.53], [-8.89, -1.69, 45.3], [-3.76, -1.3, 45.3], [-1.19, -10.13, 45.07], [-7.59, -0.06, 43.78], [-5.06, -2.94, 43.78], [-2.49, -0.05, 43.78], [-10.17, -2.94, 43.78], [-1.2, -1.5, 42.49], [-3.76, -10.33, 42.26], [-8.89, -9.94, 42.26], [-6.33, -1.5, 42.03], [-2.46, -2.94, 40.74], [-10.19, -0.06, 40.74], [-7.62, -2.93, 40.74], [-5.03, -0.06, 40.74], [-6.33, -10.13, 39.46], [-8.89, -1.69, 39.22], [-3.76, -1.3, 39.22], [-1.19, -10.13, 38.99], [-7.59, -0.06, 37.71], [-5.06, -2.94, 37.71], [-2.49, -0.05, 37.71], [-10.17, -2.94, 37.7], [-1.2, -1.5, 36.42], [-3.76, -10.33, 36.19], [-8.89, -9.94, 36.19], [-6.33, -1.5, 35.96], [-2.46, -2.94, 34.67], [-10.19, -0.06, 34.67], [-7.62, -2.93, 34.67], [-5.03, -0.06, 34.67], [-6.33, -10.13, 33.39], [-8.9, -1.77, 33.06], [-3.73, -1.29, 33.14], [-1.15, -10.07, 32.94], [-7.76, -11.35, 31.64], [-5.23, -2.75, 31.6], [-2.36, -0.06, 31.67], [-10.26, -3.14, 31.67], [-1.18, -1.64, 30.32], [-3.49, -10.27, 30.09], [-9.02, -9.7, 29.88], [-6.68, -1.38, 29.85], [-9.35, -0.69, 28.99], [-4.86, -0.28, 29.03]], "largest_force_eV_per_A": 0.034}, "notes_on_the_results": {"known_limit": "Our DFT code often warns that a k-mesh, which is shifted off Γ, lacks the crystal's symmetry. For 107 bulk crystals with that warning, the HSE06 gaps were within 0.1 eV of VASP's. Its effect on the slabs is untested. ", "warnings": ["MgSiAs₂'s bare levels, and so the dipole, are those of its partly filled plane, and may be far from a real surface's. So may the line-up, where the crystals hardly bond.", "The joined cell has rearranged, moving an atom of S in CsS by 2.3 Å and an atom of Mg in MgSiAs₂ by 2.0 Å, and another search could end elsewhere.", "The crystals have begun to react or mix, and the values include that. These atoms have lost at least half of their shortest bonds to their own crystal, and are bonded to the other: 1 S of CsS (from S to Si).", "The calculated cell of CsS differs in shape from its measured one by over 5%, so the fit and the strains may not be the real crystal's.", "Alone, the slab of MgSiAs₂ has rearranged, moving an atom of Si by 1.8 Å. Its bare levels are that slab's, and the work is measured against it."]}, "run_times": ["structure search with the learned potential PET-MAD and D3 (192 atoms): 818 s on 16 vCPUs (AMD EPYC).", "r²SCAN+rVV10 potentials and edges of a bulk crystal in our DFT code, 2 runs (4 to 8 atoms): 5 to 14 s each on 16 vCPUs (AMD EPYC, Intel Xeon).", "HSE06 band edges of a bulk crystal in our DFT code, 2 runs (4 to 8 atoms): 7 to 16 s each on 16 vCPUs (AMD EPYC).", "r²SCAN+rVV10 relaxation of a slab in our DFT code, 5 runs (64 to 192 atoms): 64 to 1,276 s each on 16 vCPUs (Intel Xeon).", "r²SCAN+rVV10 single point of a slab in our DFT code, 5 runs (64 to 192 atoms): 42 to 274 s each on 16 vCPUs (Intel Xeon)."]}